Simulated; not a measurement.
{"formula": "CuCoV4O12", "space_group": "P1", "property": "orbital make-up of the electronic states", "method": {"name": "r²SCAN+U (U = 2.3 eV on Co and 1 eV on V), with Löwdin's projections of the states", "program": "our DFT code", "known_error": "In our tests on eleven compounds of Cr to Ni, VASP's U, which acts on other orbitals than our DFT code's, gave the d states 1 to 9 points more of the valence edge, in one made the lowest empty state another band's, and moved the d states' centre up by up to 0.4 eV and the anion's p down by up to 0.6 in the five where those were compared, while another choice of orbitals often changes a share by 10 to 60% of itself."}, "notes": ["Our DFT code projects the states on free atoms' orbitals, made orthogonal by Löwdin's method, and our own script averages over energy, so counts and shares are approximate.", "A shell's centre is the mean energy of the middle 80% of its filled states, over all its element's atoms, and its marks are the means around their 10% and 90% points. Its count includes its share of the bonds, so a formally empty shell has one too.", "What a shell has below the lowest energy that is counted, as in the 2s bands of N, O and F, is left out, so its count can be short.", "Energies are from the valence-band top, and states are counted down to −12 eV. A shell may have gaps between its marks, so its centre is a mean and needn't be a level. Weight in a distant band can pull a mark far out, and the centre too.", "The U lowers the filled states of the shell that it acts on and raises the empty ones, so these figures depend on its size.", "The shares of the highest filled and the lowest empty state are means over any states that are degenerate with them. Those within 0.3 eV can differ, since a flatter band nearby can outweigh that state.", "The rest of the states lies in shells that aren't named, such as most elements' outer s, or in no orbital, as between the atoms. Most metals' empty p shells aren't projected on, so their neighbours' counts and shares take in part of that weight.", "The remaining notes are on the crystal's structure and ground state.", "r²SCAN binds monovalent Cu in oxides too weakly against divalent Cu and the metal, by about 0.1 eV for each Cu atom in our test against measurement. So it makes Cu₂O unstable against CuO and Cu, though the real one is stable.", "r²SCAN+U can choose the wrong magnetic order, or give one to a crystal that really has none.", "With a U, an order of the d orbitals can distort a crystal far more than it really does."], "caution": "The crystal's structure or ground state is in some doubt; see the notes after the results.", "structure": {"cell": {"a": 5.845, "b": 6.562, "c": 6.577, "alpha": 83.76, "beta": 76.05, "gamma": 75.6}, "sites": [["Cu", "1a", 0, 0, 0], ["Co", "1a", 0.5035, 0.8359, 0.1631], ["V", "1a", 0.0143, 0.5289, 0.8769], ["V", "1a", 0.4853, 0.3073, 0.2942], ["V", "1a", 0.5182, 0.7083, 0.6917], ["V", "1a", 0.9916, 0.1203, 0.4715], ["O", "1a", 0.023, 0.2927, 0.9972], ["O", "1a", 0.1, 0.9509, 0.2739], ["O", "1a", 0.1917, 0.2873, 0.4383], ["O", "1a", 0.3063, 0.5448, 0.7362], ["O", "1a", 0.4227, 0.8832, 0.8756], ["O", "1a", 0.4676, 0.5412, 0.1719], ["O", "1a", 0.5276, 0.833, 0.4597], ["O", "1a", 0.5855, 0.1239, 0.1181], ["O", "1a", 0.6995, 0.2656, 0.4555], ["O", "1a", 0.8141, 0.5635, 0.7085], ["O", "1a", 0.9012, 0.7262, 0.0472], ["O", "1a", 0.983, 0.9986, 0.7068]], "relaxed_in": "r²SCAN+U (U = 2.3 eV on Co and 1 eV on V)", "starting_structure": "a calculated one from the Alexandria database"}, "values": {"filled_shells": {"Cu 3d": {"electrons_per_atom": 9.1, "centre_eV": -2.09, "lower_mark_eV": -4.6, "upper_mark_eV": -0.5}, "Co 3d": {"electrons_per_atom": 7.1, "centre_eV": -2.5, "lower_mark_eV": -5.2, "upper_mark_eV": -0.2}, "V 3d": {"electrons_per_atom": 2.9, "centre_eV": -4.02, "lower_mark_eV": -5.3, "upper_mark_eV": -1.8}, "O 2p": {"electrons_per_atom": 4.8, "centre_eV": -3.15, "lower_mark_eV": -5.1, "upper_mark_eV": -1.2}}, "shares_within_0.3_eV_of_the_valence_band_top_percent": {"Co 3d": 42, "O 2p": 25, "Cu 3d": 24, "V 3d": 6, "the rest": 2}, "shares_within_0.3_eV_of_the_conduction_band_bottom_percent": {"Cu 3d": 56, "O 2p": 19, "V 3d": 18, "the rest": 6}, "shares_of_the_highest_filled_state_percent": {"Cu 3d": 43, "O 2p": 28, "Co 3d": 19, "V 3d": 7, "the rest": 3}, "shares_of_the_lowest_empty_state_percent": {"Cu 3d": 57, "V 3d": 19, "O 2p": 16, "the rest": 6}}, "ground_state": {"method": "r²SCAN+U", "program": "our DFT code", "energy_above_hull_meV_per_atom": 9, "magnetic_order": "antiferromagnetic", "kind_of_order_is_decided_in_this_method": false}, "notes_on_the_results": {"notes": ["The remaining notes are on the crystal's structure and ground state.", "The crystal's structure is within 0.1 Å of space group C2.", "The crystal's relaxation began in space group C2 with 18 atoms in the primitive cell, and didn't keep that symmetry.", "The magnetic order is undecided, since the lowest states are too close to rank with confidence.", "The gap depends on the order: in r²SCAN+U and on the same k-points, another state, with a net moment of 4.0 μB per formula unit, has a gap that is 0.08 eV narrower.", "The electrons with a U may settle in several states, and this is the lowest that a search found in this cell.", "The crystal has moments on Cu, which has no U, and in our tests on such compounds the gap in r²SCAN+U was typically a third of HSE06's."]}, "run_times": {"this_property": ["Our DFT code, r²SCAN+U single point with density of states (36 atoms, 60 k-points, 450-point k-mesh for the density of states, spin-polarised): 16 min on 16 vCPUs (AMD EPYC)."]}}